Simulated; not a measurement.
{"formula": "Y5Ru3", "space_group": "I4/mcm", "property": "plasma frequency and Fermi velocity", "method": {"name": "r²SCAN", "program": "The DFT code and BoltzTraP2 26.3.1", "known_error": "In our tests on 28 metals, its plasma frequencies missed the measured ones by 13% in the median and were mostly too high, most of all in the magnets Fe and FeSn, at 1.7 and 2.6 times the measured."}, "notes": ["BoltzTraP2 interpolated the bands from 905 irreducible k-points. The sums over the Fermi surface are at 300 K, without spin–orbit coupling. The plasma frequency is Drude's, unscreened. All electrons are taken to have one mean free path λ, which isn't calculated. Correlations that make electrons heavier are left out."], "caution": "The crystal's structure or ground state is in some doubt; see the notes after the results.", "values": {"plasma_frequency_eV": 2.19, "rms_fermi_velocity_1e5_m_per_s": 2.28, "resistivity_times_mean_free_path_1e-16_ohm_m2": 25.5, "lowest_plasma_frequency_eV": 1.88, "highest_plasma_frequency_eV": 2.33, "resistivity_times_mean_free_path_along_best_axis_1e-16_ohm_m2": 23.4, "resistivity_times_mean_free_path_along_worst_axis_1e-16_ohm_m2": 31.3}, "structure": {"cell": {"a": 7.231, "c": 14.422}, "sites": [["Y", "4c", 0, 0, 0], ["Y", "16l", 0.1785, 0.6785, 0.1443], ["Ru", "4a", 0, 0, 0.25], ["Ru", "8h", 0.3809, 0.8809, 0]], "relaxed_in": "r²SCAN", "starting_structure": "a calculated one from the Open Quantum Materials Database"}, "ground_state": {"method": "r²SCAN", "program": "dft", "energy_above_hull_meV_per_atom": 50, "magnetic_order": "none"}, "notes_on_the_results": {"notes": ["The plasma frequency is 2.33 eV in the ab plane and 1.88 along c, with a root mean square of 2.19. On their own k-mesh, these sums have 0.83 states per eV and atom at the Fermi level.", "The resistivity times λ is 23.4 × 10⁻¹⁶ Ω m² in the ab plane and 31.3 along c, with a harmonic mean of 25.5.", "The remaining notes are on the crystal's structure and ground state.", "Another structure of this formula, one built by analogy with a form of Sc₅Ru₃, in space group P6_3/mcm, lies 14 meV per atom below the crystal."]}, "run_times": {"this_property": ["r²SCAN single point with band energies, 9 runs (16 atoms, 147 k-points): from 11 s (bands at 27 k-points) to 83 s (bands at 320 k-points) on 16 vCPUs (Intel Xeon), summing to 7.2 min.", "BoltzTraP2, band interpolation and Boltzmann transport, 5 runs (16 atoms): from 2 s (9 bands, 148 irreducible k-points) to 8 s (9 bands, 905 irreducible k-points) on 4 vCPUs (AMD EPYC), summing to 21 s.", "Together these used 1.9 vCPU-hours."]}}